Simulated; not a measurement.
{"formula": "KYGeCl6", "space_group": "P-31c", "property": "spin–orbit splittings at the band edges", "method": {"name": "r²SCAN with spin–orbit coupling", "program": "dft", "known_error": "In our tests on 11 semiconductors with no atom heavier than tellurium, r²SCAN's split-off energies were typically 5% under the measured ones (in Carrier and Wei, arXiv:cond-mat/0403409), while its gaps are usually too narrow, and its spin splittings have had only one test against measurement (Sakano et al., arXiv:1205.3005)."}, "notes": ["The bands, and so the gap, were made self-consistent with spin–orbit coupling, with no atom moved.", "The crystal has an inversion, which with time reversal keeps every level twofold, so no band's spins are split.", "Coordinates of k are in the reciprocal axes of the conventional cell.", "The remaining notes are on the crystal's structure and ground state.", "The gap of a halide in r²SCAN+rVV10 is typically 25 to 35% too narrow, by our tests."], "values": {"r²SCAN_gap_without_the_coupling_eV": 4.47, "r²SCAN_gap_with_the_coupling_eV": 4.42, "valence_top_at": "M", "conduction_bottom_at": "near k = (0.33, 0.33, 0.33)", "valence_spin_splitting_meV": 0, "valence_spin_splitting_coefficient_α_eV_Å": 0, "conduction_spin_splitting_meV": 0, "conduction_spin_splitting_coefficient_α_eV_Å": 0}, "structure": {"cell": {"a": 6.899, "c": 12.992}, "sites": [["K", "2b", 0, 0, 0], ["Y", "2c", "1/3", "2/3", 0.25], ["Ge", "2d", "2/3", "1/3", 0.25], ["Cl", "12i", 0.0023, 0.3701, 0.1348]], "relaxed_in": "r²SCAN+rVV10", "starting_structure": "a calculated one from the Alexandria database"}, "ground_state": {"method": "r²SCAN+rVV10", "program": "dft", "energy_above_hull_meV_per_atom": 41, "magnetic_order": "none"}, "notes_on_the_results": {"notes": ["Without the coupling, neither edge is a threefold level that lies clear of the other bands, so no split-off energy is given."]}, "run_times": {"this_property": ["r²SCAN single point, 2 runs (18 atoms): 10 s (75 k-points) and 19 s (32 k-points) on 4 vCPUs.", "r²SCAN single point with band energies, 3 runs (18 atoms, 32 k-points): from 8 s (bands at 26 k-points) to 9 s (bands at 42 k-points) on 16 vCPUs (AMD EPYC), summing to 25 s.", "r²SCAN+SOC single point with band energies (18 atoms, 32 k-points, with a search for the band edges over many further k-points): 25 s on 16 vCPUs (Intel Xeon).", "Together these used 15 vCPU-minutes."]}}